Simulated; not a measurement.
{"formula": "Pt3Cu4", "space_group": "Imm2", "property": "electric field gradients and quadrupole couplings", "method": {"name": "r²SCAN", "program": "dft", "known_error": "These runs use's own PAW data, which differ from the ground state's."}, "notes": ["The gradients are for atoms at rest. Vzz is the tensor's principal value of largest size. A coupling is the size of eQVzz/h, for the isotope's tabulated quadrupole moment Q (Stone, IAEA, INDC(NDS)-0833, 2021). A site's number counts its element's sites in the structure's order.", "Spin–orbit coupling is left out, which can move the gradients at and beside Pt. In our tests it moved some heavy elements' by next to nothing, and Bi's in Bi₂Se₃ by over half."], "caution": "Some of these results are doubtful; see the notes after them.", "structure": {"cell": {"a": 2.704, "b": 3.658, "c": 18.797}, "sites": [["Pt", "2a", 0, 0, 0], ["Pt", "2a", 0, 0, 0.1459], ["Pt", "2a", 0, 0, 0.4171], ["Cu", "2a", 0, 0, 0.2817], ["Cu", "2a", 0, 0, 0.5723], ["Cu", "2a", 0, 0, 0.7157], ["Cu", "2a", 0, 0, 0.8482]], "relaxed_in": "r²SCAN", "starting_structure": "a calculated one from the Alexandria database"}, "values": {"sites": {"Pt1": {"Vzz_1e21_V_per_m2": -1.37, "asymmetry": 0.97, "Vzz_axis": "along b"}, "Pt2": {"Vzz_1e21_V_per_m2": 6.43, "asymmetry": 0.79, "Vzz_axis": "along b"}, "Pt3": {"Vzz_1e21_V_per_m2": -4.26, "asymmetry": 0.68, "Vzz_axis": "along a (towards a neighbouring Pt)"}, "Cu1": {"Vzz_1e21_V_per_m2": -3.12, "asymmetry": 0.15, "isotope": "63Cu", "quadrupole_coupling_size_MHz": 16.6, "highest_NQR_line_MHz": 8.32}, "Cu2": {"Vzz_1e21_V_per_m2": -1.32, "asymmetry": 0.08, "isotope": "63Cu", "quadrupole_coupling_size_MHz": 7.03, "highest_NQR_line_MHz": 3.52}, "Cu3": {"Vzz_1e21_V_per_m2": -1.24, "asymmetry": 0.04, "isotope": "63Cu", "quadrupole_coupling_size_MHz": 6.62, "highest_NQR_line_MHz": 3.31}, "Cu4": {"Vzz_1e21_V_per_m2": -1.54, "asymmetry": 0.04, "isotope": "63Cu", "quadrupole_coupling_size_MHz": 8.2, "highest_NQR_line_MHz": 4.1}}}, "ground_state": {"method": "r²SCAN", "program": "dft", "energy_above_hull_meV_per_atom": 66, "magnetic_order": "none"}, "notes_on_the_results": {"notes": ["By Löwdin's projections in the DFT code, Pt1's d orbitals hold 9.09 electrons, and dxy + dx²−y² − (dxz + dyz)/2 − dz² is −0.11, with z along the axis of Vzz; Pt2's d orbitals hold 9.20 electrons, and dxy + dx²−y² − (dxz + dyz)/2 − dz² is −0.12, with z along the axis of Vzz; Pt3's d orbitals hold 9.12 electrons, and dxy + dx²−y² − (dxz + dyz)/2 − dz² is +0.11, with z along the axis of Vzz. These counts move charge from anions to cations, so they compare only between sites with like neighbours, and to about 0.03 electron. A positive imbalance makes Vzz more positive, but uneven p orbitals, which aren't counted, often outweigh it.", "The gradient at Pt1, Pt2 and Pt3 is what is left of large parts that cancel.", "At Cu1, Cu2, Cu3 and Cu4, a coarser mesh of k-points may change the gradient by up to a quarter, or by 0.04 × 10²¹ V/m² where it is small.", "We haven't compared a gradient at Pt1, Pt2 and Pt3 with measurement, so the known error doesn't cover it.", "Where the asymmetry is near 1, Vzz's sign and axis say little.", "The remaining notes are on the crystal's structure and ground state.", "Another structure of this formula, one from Alexandria in space group R-3, lies 26 meV per atom below the crystal."]}, "run_times": {"this_property": ["r²SCAN single point with electric field gradients (7 atoms, 4,320 k-points): 3.5 min on 4 vCPUs (Intel Xeon).", "r²SCAN single point with electric field gradients on a coarser k-mesh as a check (7 atoms, 2,352 k-points): 86 s on 4 vCPUs (Intel Xeon).", "r²SCAN single point (7 atoms, 1,280 k-points): 1.7 min on 4 vCPUs (Intel Xeon).", "Together these used 27 vCPU-minutes."]}}